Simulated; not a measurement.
{"material": "amorphous La₃₇Hf₃₄Al₂₉ oxide", "nominal_atomic_percent": {"Al": 10.86, "Hf": 12.73, "La": 13.86, "O": 62.55}, "how_its_cells_were_made": "The learned potential PET-MAD-S 1.6 cooled 6 melts of about 102 atoms (starting temperature 4200 to 4500 K) at 92 to 99 K/ps, with its pressure corrected to DFT's, to 45% of their starting temperature, and then to 300 K in a few ps. VASP, in r²SCAN+rVV10 without spin, then relaxed each glass's atoms and volume at 0 K. Springs kept the hot anions from pairing. So fast a quench leaves more disorder than a real glass has, and the composition may really crystallise or unmix.", "cell": "Number 1 of 6. One cell's values scatter about the glass's.", "atoms_in_the_cell": {"Al": 11, "Hf": 13, "La": 13, "O": 62}, "structure": {"method": "A learned potential's quench, last relaxed in r²SCAN+rVV10 by our DFT code.", "cubic_cell_side_angstrom": 11.029, "positions_angstrom": {"Al": [[8.65, 4.57, 8.19], [8.45, 7.33, 3.06], [0.34, 6.27, 2.87], [10.87, 1.35, 4.31], [9.08, 3.29, 5.58], [5.96, 0.24, 4.73], [3.29, 8.47, 8.99], [10.73, 9.46, 3.11], [4.29, 10.49, 7.4], [10.52, 10.8, 8.33], [1.45, 0.98, 6.66]], "Hf": [[0.98, 4.52, 7.52], [6.41, 3.33, 10.24], [9.92, 2.09, 9.91], [7.72, 7.98, 8.33], [2.97, 8.09, 2.53], [5.76, 10.65, 10.22], [10.81, 7.66, 8.96], [6.28, 9.84, 2.24], [6.72, 5.07, 4.09], [9.8, 6.64, 5.85], [8.83, 9.67, 0.18], [7.17, 1.61, 7.66], [1.14, 2.81, 1.88]], "La": [[5.77, 6.81, 0.26], [9.45, 5.42, 0.22], [4.59, 5.37, 7.92], [8.64, 1.88, 2.13], [1.66, 8.27, 5.94], [2.38, 5.55, 0.08], [5.46, 8.13, 5.32], [8.87, 10.28, 5.7], [3.07, 4.93, 4.25], [3.15, 2.22, 9.18], [4.68, 2.74, 1.73], [2.93, 0.18, 3.4], [1.15, 10.35, 0.12]], "O": [[7.7, 4.79, 9.71], [2.79, 2.67, 3.1], [8.06, 6.59, 4.77], [7.9, 2.07, 9.57], [0.45, 0.99, 9.28], [7.06, 8.95, 6.76], [0.41, 10.56, 6.87], [6.15, 6.96, 8.75], [1.25, 4.82, 2.39], [3.19, 7.33, 4.47], [10.48, 9.32, 1.37], [5.48, 0.75, 3.08], [1.37, 9.32, 3.79], [1.43, 1.05, 4.92], [2.47, 3.0, 0.33], [9.73, 8.41, 7.14], [8.97, 7.56, 10.12], [10.28, 9.62, 9.6], [5.09, 4.24, 3.33], [10.6, 2.66, 3.2], [5.55, 3.06, 8.32], [4.6, 10.6, 5.6], [5.12, 1.54, 10.65], [1.28, 7.31, 1.82], [10.2, 4.6, 6.07], [0.28, 6.15, 10.16], [9.65, 8.4, 4.07], [9.7, 6.25, 2.36], [5.47, 5.71, 5.6], [5.4, 9.13, 0.52], [2.43, 4.42, 8.94], [3.96, 10.04, 9.42], [7.2, 11.02, 0.86], [9.59, 0.57, 0.21], [8.04, 3.59, 4.18], [6.97, 6.31, 2.51], [7.99, 3.43, 7.02], [7.04, 1.1, 5.74], [3.72, 6.96, 9.72], [8.96, 0.5, 7.93], [0.46, 6.53, 4.62], [7.9, 8.61, 1.82], [3.77, 8.67, 7.24], [9.8, 1.72, 5.62], [7.4, 9.58, 9.65], [8.69, 6.21, 7.62], [3.92, 6.59, 1.63], [1.55, 8.6, 9.08], [1.19, 0.82, 1.89], [7.09, 3.22, 1.12], [1.3, 2.62, 7.24], [7.01, 9.92, 4.18], [2.95, 0.58, 7.45], [2.61, 5.1, 6.45], [10.35, 3.13, 0.53], [5.75, 0.24, 8.16], [4.89, 4.56, 10.73], [2.87, 9.78, 1.46], [10.01, 11.01, 3.6], [10.17, 3.89, 8.83], [4.71, 9.05, 3.23], [0.46, 6.59, 7.33]]}}, "density": {"method": "The volume that VASP's r²SCAN+rVV10 gave after the learned potential's quench.", "known_error": "It was 4% from the measured density (root mean square) in 45 oxide glasses and dense films.", "g_per_cm3": 6.7}, "thermal_conductivity": {"method": "Calculated by the harmonic theory of Allen and Feldman, in r²SCAN+rVV10 without spin, by our plane-wave PAW DFT code. That relaxed the cell's atoms again at its volume, to 0.003 eV/Å, and found its force constants by perturbation theory, at 500 eV and Γ. They were interpolated to 4×4×4 wavevectors, with the long-ranged forces of the Born charges. A mode's diffusivity sums its couplings to the others by the heat flux, and we gave that sum's delta function a Gaussian's standard deviation of 1.1 meV, which is four spacings of the lower half of the modes. The modes have Bose–Einstein statistics, and the structure is frozen at every temperature. Anharmonicity, the long free paths of sound waves, any electrons' heat and a film's interfaces are left out.", "known_error": "It usually reads low, and it failed its check on films. For about 55 bulk oxide glasses at room temperature, it gave a median 0.8 of the measured value, and 0.65 to 1.1 for eight in ten. About a quarter of those were measured as diffusivities, which we multiplied by our own heat capacities. For 19 oxide and nitride films the median was 0.8 too, but that range was 0.5 to 1.6, and it predicted the changes between one laboratory's films no better than assuming none. In–Zn and In–Ga–Zn oxides read 0.45 to 0.75, and no oxide of Hf or Zr could be checked. Other temperatures are nearly unchecked, and the cold values can be much lower still, as Si₃N₄'s was at 100 K.", "at_300_k_w_per_m_k": 0.799, "along_x_y_and_z_at_300_k_w_per_m_k": [0.837, 0.75, 0.812], "by_temperature_w_per_m_k": {"100 K": 0.404, "150 K": 0.555, "200 K": 0.666, "250 K": 0.744, "300 K": 0.799, "400 K": 0.868, "500 K": 0.907, "600 K": 0.929}}, "dielectric_response": {"method": "Perturbation theory in r²SCAN+rVV10 by our DFT code, on a shifted 2×2×2 mesh, with the ions' part from the harmonic modes at Γ. One soft mode can dominate that part in a cell.", "known_error": "These weren't themselves checked against measurements. In 356 oxide cells both constants were a median 2% above those of a method in VASP, whose static constant erred by about 25% against measured oxides. That one was 1.6 to 1.8 times too high for five of nine films with much La or Zr, and only 0.4 to 0.6 of the four highest measured constants, those of Nb₂O₅, SrTa₂O₆, LaLuO₃ and a bismuth borate.", "electronic_dielectric_constant": 3.89, "static_dielectric_constant": 19.4, "mean_born_charges_e": {"Al": 2.86, "Hf": 4.74, "La": 4.12, "O": -2.37}}, "run_times": ["r²SCAN+rVV10 relaxation, perturbation theory with a field and Allen–Feldman sums in our DFT code (99 atoms): 623 s on 16 vCPUs (AMD EPYC)."]}